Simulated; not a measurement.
{"material": "amorphous SiO₂/largely crystalline HfO₂ with an oxide layer of 75% Al and 25% Ce", "family": "dipole layers between amorphous silica and largely crystalline hafnia", "design": {"dopant": "Al", "codopant": "Ce", "share": 25}, "added_cations_1e14_per_cm2": {"Al": 5.44, "Ce": 1.81}, "method": "Learned potentials made this structure. NEP89 quenched the two films, and PET-MAD relaxed them, and then, with every mass set to 25 u, melted the middle of the stack at 5000 K, held it at 3200 K for 4.5 ps, cooled it to 1400 K in 9 ps and then to 100 K, and relaxed it. r²SCAN at 500 eV (PAW, Γ point, dipole correction) then relaxed it for up to 12 steps, towards 0.12 eV/Å. Atoms tagged 0 stayed where the potentials put them, and those tagged 2 moved as one body. The undoped stacks' and crystalline oxides' values were calculated beforehand in the DFT code, with the same PAW files. A threshold shift is the vacuum step of a blank, which is the same stack with a layer of HfO₂, less this stack's.", "check_against_measurements": "This method missed its check: for six elements, differences between mean shifts were 0.32 V off, where 0.25 was allowed and predicting no change gives 0.44. That supports a large change's direction, and not its size. The other quantities are unchecked. Measured with Al alone, in other stacks: +40 mV for each 10¹⁴/cm² (Suarez-Segovia et al., IEEE Electron Device Letters), and +0.12 V for 0.56 nm of its oxide (Zheng et al., IEEE Transactions on Electron Devices, 2022). No measured shift was compared for Ce.", "limits": "There is no silicon channel, gate metal or fixed charge, and the layer was put at the interface by hand. The potentials have no explicit long-range electrostatics. PET-MAD's energies favour large dipoles more than r²SCAN's do, so it probably exaggerates differences between layers. The slab's free faces can set its gap. The melt's height is fixed by an assumed volume for each oxide, which the added thickness mostly repeats.", "note": "This is one small glass. Its step scatters from glass to glass by 0.6 to 1.2 V, depending on the layer, so only the mean of many is a prediction. A state's shares are as the DFT code divides it among the atoms, and another division would give other shares.", "zero_of_the_shifts": "The blank only adds HfO₂ to HfO₂, which should shift nothing, yet its vacuum step lies 0.26 ± 0.05 V from that of the stack with no layer, for an unknown cause. So the zero of these shifts is unsure by about that much, and those from the blank were mostly more negative than the measured ones. This layer's mean shift is negative from the blank and positive from the stack with no layer, so the calculation doesn't show which way it moves a threshold.", "threshold_shift_of_all_cells_V": {"mean": -0.021, "standard_error": 0.073, "cells": 122, "mean_from_the_stack_with_no_layer": 0.248}, "r2SCAN": {"vacuum_step_hafnia_less_silica_eV": -2.945, "slab_gap_eV": 0.575, "highest_filled_state_shares": {"O": 0.95, "Si": 0.04, "Hf": 0.0, "Al": 0.01, "Ce": 0.0}, "lowest_empty_state_shares": {"O": 0.05, "Si": 0.0, "Hf": 0.0, "Al": 0.0, "Ce": 0.94}, "threshold_shift_V": 0.942, "largest_force_left_eV_per_angstrom": 0.088, "dopants": {"Al": {"effective_coordination_number": 4.34, "oxygen_bond_angstrom": 1.809, "share_of_its_oxygens_on_Si": 0.5, "share_of_its_oxygens_on_Hf": 0.54}, "Ce": {"effective_coordination_number": 5.47, "oxygen_bond_angstrom": 2.257, "share_of_its_oxygens_on_Si": 0.43, "share_of_its_oxygens_on_Hf": 0.79}}, "Si_O_Si_bridges": 38, "oxygens_on_one_Si": 20, "O_O_bonds": 0}, "structure_from_the_learned_potentials": {"cell_angstrom": [10.5, 10.5, 30.0], "elements": "O O Si O Si Si Si O O O O Si O O O O O O O Si O Si O Si O Si Si O O Si O Si O O O O O Si O O Si O Si Si O O Si O O O O Si Si O O O Si O Si O O O O O O O O Si O Si Si O Hf O O Hf O Hf O O Hf O Hf O O O O O Hf Hf O O Hf O O O O Hf O O Hf O O O O O O O Hf Hf O O O O Hf O Hf O Hf Hf O O Hf Hf Hf O O Hf O O Hf O Hf O O O O Hf O Hf O O O O Al O Al Ce O O O O O O Al O Al O O Ce Al O Al O O", "tags": "011100011011011010010101011011011011110001000101111110110001100010011101221111111222212112211211212112111122122121222221122211212222211122112121111111111111111111111", "positions_angstrom": [[1.367, 3.552, 9.51], [1.19, 4.716, 11.945], [7.054, 4.631, 9.948], [4.84, 3.236, 12.114], [2.68, 0.043, 7.714], [1.785, 3.06, 8.013], [7.221, 2.867, 6.398], [4.438, 6.432, 15.09], [8.819, 8.938, 11.399], [1.906, 1.447, 7.946], [6.26, 9.65, 11.826], [3.9, 7.009, 13.577], [5.672, 4.278, 9.102], [10.062, 1.36, 14.149], [4.438, 5.917, 12.522], [3.459, 10.0, 9.06], [7.703, 8.83, 16.157], [0.466, 3.497, 7.088], [2.461, 7.602, 9.04], [6.742, 7.765, 16.94], [6.526, 1.433, 5.997], [0.005, 5.683, 15.952], [8.234, 2.994, 7.75], [7.632, 9.952, 11.022], [9.153, 5.465, 7.021], [5.509, 4.69, 12.499], [8.47, 1.817, 14.158], [6.089, 9.77, 7.231], [8.196, 0.928, 11.227], [4.71, 9.563, 12.277], [8.081, 5.749, 9.339], [10.454, 8.865, 11.34], [10.288, 2.54, 11.254], [5.876, 3.805, 6.611], [2.758, 8.584, 16.018], [0.326, 7.39, 11.78], [6.533, 5.182, 11.361], [1.197, 3.353, 11.13], [10.291, 7.312, 8.334], [7.688, 7.738, 7.809], [4.943, 3.433, 7.922], [1.868, 0.202, 14.652], [8.811, 6.591, 8.141], [9.366, 3.856, 6.868], [3.839, 0.305, 6.567], [3.844, 8.694, 11.183], [5.399, 0.698, 6.963], [2.381, 2.351, 11.687], [1.086, 10.134, 17.185], [6.195, 4.615, 13.941], [2.334, 7.002, 13.556], [2.345, 10.12, 16.096], [8.695, 2.439, 11.394], [5.242, 8.067, 9.021], [7.93, 3.334, 10.321], [10.218, 9.32, 14.811], [3.756, 8.474, 9.592], [8.5, 3.417, 5.479], [6.584, 8.789, 8.398], [4.178, 0.593, 12.536], [5.35, 3.77, 16.489], [1.533, 9.385, 7.418], [3.312, 3.668, 7.711], [7.314, 9.8, 9.447], [3.861, 6.109, 17.629], [0.505, 9.265, 9.811], [5.182, 1.82, 8.154], [0.416, 10.48, 13.915], [8.255, 2.821, 12.924], [3.696, 2.175, 12.615], [1.046, 8.33, 8.597], [0.526, 10.025, 12.377], [8.388, 9.659, 22.987], [4.89, 0.594, 24.514], [4.934, 9.439, 20.905], [1.582, 0.203, 19.264], [1.381, 4.105, 20.837], [6.736, 3.112, 20.307], [10.329, 3.908, 18.748], [7.357, 7.567, 18.435], [9.856, 9.023, 16.676], [10.136, 5.527, 22.705], [1.384, 4.408, 22.991], [3.138, 0.271, 22.702], [3.136, 5.518, 22.696], [4.574, 8.522, 13.54], [10.138, 0.276, 22.694], [5.281, 8.446, 17.018], [10.159, 2.778, 20.44], [6.638, 6.994, 24.087], [1.386, 0.593, 24.515], [3.339, 1.253, 19.541], [4.507, 5.298, 19.291], [1.383, 3.035, 24.465], [8.277, 1.671, 20.564], [5.664, 2.092, 18.871], [4.883, 3.036, 24.469], [9.648, 2.607, 17.046], [3.136, 2.992, 22.509], [8.261, 6.943, 20.594], [8.469, 0.273, 19.155], [8.385, 5.846, 24.521], [3.372, 2.636, 14.179], [4.772, 3.873, 20.864], [8.778, 0.409, 17.017], [2.676, 6.367, 19.961], [10.136, 8.25, 22.508], [6.637, 8.248, 22.504], [6.673, 8.296, 20.325], [10.138, 6.997, 24.093], [4.887, 5.845, 24.51], [6.602, 9.974, 19.009], [10.138, 3.0, 22.507], [8.48, 4.191, 20.781], [3.138, 6.991, 24.084], [3.137, 8.244, 22.5], [10.139, 1.743, 24.089], [6.639, 0.275, 22.697], [6.638, 1.741, 24.092], [4.772, 0.285, 18.354], [3.206, 9.349, 18.807], [8.388, 0.593, 24.515], [1.387, 9.658, 22.986], [3.138, 1.741, 24.093], [9.934, 8.011, 20.46], [10.268, 1.377, 18.848], [8.387, 8.288, 24.46], [3.362, 8.185, 20.42], [4.886, 8.286, 24.458], [8.389, 3.035, 24.463], [4.887, 4.403, 22.99], [6.638, 5.523, 22.699], [8.388, 4.41, 22.992], [3.022, 3.798, 18.884], [8.412, 9.492, 20.859], [6.833, 6.257, 16.384], [1.389, 8.287, 24.459], [4.888, 9.657, 22.986], [1.089, 2.49, 16.515], [1.481, 5.166, 18.826], [1.389, 5.846, 24.516], [5.103, 7.003, 20.229], [6.632, 2.996, 22.512], [1.39, 9.219, 20.731], [0.951, 6.181, 12.871], [9.963, 7.057, 16.704], [7.359, 0.078, 15.888], [2.971, 3.096, 16.15], [7.563, 0.482, 14.228], [1.402, 5.272, 16.772], [0.017, 6.492, 19.342], [1.335, 1.612, 20.756], [6.461, 4.811, 19.116], [0.118, 5.734, 14.386], [3.916, 7.429, 16.506], [6.061, 0.896, 16.717], [5.775, 5.197, 15.478], [9.398, 4.612, 16.54], [3.415, 0.69, 16.763], [8.492, 5.514, 18.639], [2.838, 2.791, 20.557], [9.857, 9.237, 18.843], [6.443, 2.576, 17.21], [8.157, 2.522, 15.613], [7.923, 2.895, 18.2]]}, "structure_after_r2SCAN": {"cell_angstrom": [10.5, 10.5, 30.0], "elements": "O O Si O Si Si Si O O O O Si O O O O O O O Si O Si O Si O Si Si O O Si O Si O O O O O Si O O Si O Si Si O O Si O O O O Si Si O O O Si O Si O O O O O O O O Si O Si Si O Hf O O Hf O Hf O O Hf O Hf O O O O O Hf Hf O O Hf O O O O Hf O O Hf O O O O O O O Hf Hf O O O O Hf O Hf O Hf Hf O O Hf Hf Hf O O Hf O O Hf O Hf O O O O Hf O Hf O O O O Al O Al Ce O O O O O O Al O Al O O Ce Al O Al O O", "tags": "011100011011011010010101011011011011110001000101111110110001100010011101221111111222212112211211212112111122122121222221122211212222211122112121111111111111111111111", "positions_angstrom": [[1.367, 3.552, 9.51], [1.268, 4.715, 11.915], [7.066, 4.614, 9.927], [4.82, 3.181, 12.038], [2.68, 0.043, 7.714], [1.785, 3.06, 8.013], [7.221, 2.867, 6.398], [4.447, 6.346, 15.001], [8.795, 8.875, 11.376], [1.906, 1.447, 7.946], [6.262, 9.648, 11.816], [3.921, 6.96, 13.503], [5.672, 4.278, 9.102], [9.936, 1.322, 14.321], [4.432, 5.863, 12.445], [3.459, 10.0, 9.06], [7.668, 8.619, 16.023], [0.466, 3.497, 7.088], [2.461, 7.602, 9.04], [6.715, 7.582, 16.844], [6.526, 1.433, 5.997], [-0.019, 5.528, 15.849], [8.234, 2.994, 7.75], [7.637, 9.926, 11.01], [9.153, 5.465, 7.021], [5.496, 4.628, 12.436], [8.323, 1.732, 14.135], [6.089, 9.77, 7.231], [8.253, 0.884, 11.23], [4.721, 9.53, 12.262], [8.081, 5.749, 9.339], [10.428, 8.874, 11.318], [10.277, 2.583, 11.316], [5.876, 3.805, 6.611], [2.742, 8.497, 15.911], [0.358, 7.429, 11.793], [6.563, 5.146, 11.357], [1.203, 3.346, 11.118], [10.291, 7.312, 8.334], [7.688, 7.738, 7.809], [4.943, 3.433, 7.922], [1.789, 0.158, 14.592], [8.811, 6.591, 8.141], [9.366, 3.856, 6.868], [3.839, 0.305, 6.567], [3.83, 8.682, 11.186], [5.399, 0.698, 6.963], [2.353, 2.301, 11.672], [1.028, 9.975, 17.082], [6.146, 4.488, 13.89], [2.357, 6.967, 13.53], [2.29, 10.02, 16.0], [8.688, 2.417, 11.386], [5.242, 8.067, 9.021], [7.915, 3.297, 10.31], [10.156, 9.232, 14.73], [3.756, 8.474, 9.592], [8.5, 3.417, 5.479], [6.584, 8.789, 8.398], [4.17, 0.55, 12.546], [5.298, 3.618, 16.422], [1.533, 9.385, 7.418], [3.312, 3.668, 7.711], [7.314, 9.8, 9.447], [3.871, 5.959, 17.477], [0.505, 9.265, 9.811], [5.182, 1.82, 8.154], [0.315, 10.462, 13.898], [8.196, 2.756, 12.92], [3.688, 2.124, 12.558], [1.046, 8.33, 8.597], [0.402, 10.102, 12.344], [8.329, 9.447, 22.857], [4.831, 0.382, 24.384], [4.876, 9.241, 20.789], [1.553, 0.035, 19.14], [1.338, 3.919, 20.705], [6.686, 2.924, 20.157], [10.268, 3.715, 18.62], [7.345, 7.407, 18.333], [9.803, 8.844, 16.57], [10.076, 5.314, 22.575], [1.324, 4.195, 22.861], [3.079, 0.059, 22.572], [3.077, 5.306, 22.566], [4.618, 8.465, 13.513], [10.079, 0.064, 22.564], [5.266, 8.293, 16.929], [10.087, 2.578, 20.304], [6.579, 6.782, 23.957], [1.327, 0.381, 24.385], [3.317, 1.091, 19.423], [4.462, 5.117, 19.126], [1.324, 2.823, 24.335], [8.214, 1.48, 20.434], [5.678, 1.911, 18.704], [4.824, 2.824, 24.339], [9.614, 2.41, 16.918], [3.076, 2.78, 22.379], [8.213, 6.747, 20.476], [8.405, 0.07, 19.043], [8.326, 5.634, 24.391], [3.378, 2.59, 14.129], [4.691, 3.659, 20.714], [8.682, 0.223, 16.904], [2.635, 6.184, 19.811], [10.077, 8.037, 22.378], [6.578, 8.036, 22.374], [6.611, 8.095, 20.203], [10.078, 6.784, 23.963], [4.828, 5.633, 24.38], [6.543, 9.784, 18.907], [10.079, 2.788, 22.377], [8.437, 3.998, 20.658], [3.079, 6.779, 23.954], [3.078, 8.032, 22.37], [10.08, 1.531, 23.959], [6.58, 0.063, 22.567], [6.579, 1.529, 23.962], [4.752, 0.126, 18.224], [3.165, 9.186, 18.685], [8.329, 0.381, 24.385], [1.328, 9.446, 22.856], [3.078, 1.529, 23.963], [9.88, 7.825, 20.332], [10.193, 1.18, 18.73], [8.328, 8.076, 24.33], [3.305, 8.004, 20.284], [4.827, 8.074, 24.328], [8.33, 2.823, 24.332], [4.828, 4.191, 22.86], [6.579, 5.31, 22.569], [8.328, 4.198, 22.862], [2.971, 3.627, 18.726], [8.36, 9.295, 20.737], [6.813, 6.056, 16.336], [1.33, 8.074, 24.329], [4.829, 9.445, 22.856], [1.088, 2.338, 16.532], [1.406, 4.972, 18.737], [1.33, 5.633, 24.386], [5.044, 6.826, 20.071], [6.573, 2.784, 22.381], [1.335, 9.036, 20.602], [0.978, 6.174, 12.814], [9.89, 6.868, 16.625], [7.276, -0.154, 15.76], [2.945, 2.98, 16.1], [7.497, 0.352, 14.133], [1.372, 5.125, 16.683], [-0.056, 6.291, 19.232], [1.289, 1.438, 20.616], [6.423, 4.655, 19.033], [0.12, 5.665, 14.295], [3.878, 7.321, 16.398], [5.991, 0.693, 16.576], [5.708, 5.06, 15.412], [9.399, 4.397, 16.368], [3.354, 0.584, 16.673], [8.44, 5.322, 18.516], [2.81, 2.612, 20.419], [9.798, 9.044, 18.717], [6.491, 2.392, 16.973], [7.907, 2.395, 15.602], [7.902, 2.783, 18.087]]}, "run_times": ["melt and quench of 2 cells with the learned potential PET-MAD, 64 runs (165 atoms): 2,062 to 5,563 s each on 4 vCPUs (AMD EPYC, Intel Xeon).", "r²SCAN relaxation, 128 runs (165 atoms): 349 to 7,947 s each on 16 vCPUs (AMD EPYC, Intel Xeon).", "HSE06 single point, 4 runs (165 atoms): 695 to 924 s each on 16 vCPUs (AMD EPYC)."]}